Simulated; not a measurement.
{"formula": "YAuGa6", "space_group": "P4/mmm", "property": "orbital make-up of the electronic states", "method": {"name": "r²SCAN, with Löwdin's projections of the states", "program": "our DFT code", "known_error": "In our tests on 61 crystals, our DFT code and VASP agreed within 0.05 eV on a centre and 1 point on a share nine times in ten, but another choice of orbitals often changes a share by 10 to 60% of itself, and typically moves a centre by 0.1 eV, or by 0.3 for an early metal's d and 0.7 for a metal's p."}, "notes": ["Our DFT code projects the states on free atoms' orbitals, made orthogonal by Löwdin's method, and our own script averages over energy, so counts and shares are approximate.", "A shell's centre is the mean energy of the middle 80% of its filled states, over all its element's atoms, and its marks are the means around their 10% and 90% points. Its count includes its share of the bonds, so a formally empty shell has one too.", "Energies are from the Fermi level, and states are counted down to −12 eV, or −17 for Y 4d, Ga 4s and Ga 4p. A shell may have gaps between its marks, so its centre is a mean and needn't be a level. Weight in a distant band can pull a mark far out, and the centre too.", "Densities of states are of both spins, and are converged to about 5%, except beside narrow peaks and in dips. Those at the Fermi level are averaged over about 0.1 eV, so beside a steep edge they take in its tail.", "The rest of the states lies in shells that aren't named, such as most elements' outer s, or in no orbital, as between the atoms. Most metals' empty p shells aren't projected on, so their neighbours' counts and shares take in part of that weight.", "The d shell of Y is wide enough to take in part of the neighbours' states, so its weight in the filled states and at the Fermi level can be too high.", "These states are calculated without spin–orbit coupling, which would split Au 5d."], "structure": {"cell": {"a": 4.463, "c": 7.675}, "sites": [["Y", "1a", 0, 0, 0], ["Au", "1b", 0, 0, 0.5], ["Ga", "2h", 0.5, 0.5, 0.1551], ["Ga", "4i", 0, 0.5, 0.3195]], "relaxed_in": "r²SCAN", "starting_structure": "a calculated one from the Alexandria database"}, "values": {"filled_shells": {"Y 4d": {"electrons_per_atom": 2.0, "centre_eV": -2.8, "lower_mark_eV": -7.7, "upper_mark_eV": -0.5}, "Au 5d": {"electrons_per_atom": 9.5, "centre_eV": -6.08, "lower_mark_eV": -7.4, "upper_mark_eV": -4.3}, "Ga 4s": {"electrons_per_atom": 1.1, "centre_eV": -7.0, "lower_mark_eV": -10.5, "upper_mark_eV": -1.9}, "Ga 4p": {"electrons_per_atom": 2.2, "centre_eV": -4.1, "lower_mark_eV": -8.9, "upper_mark_eV": -1.0}}, "states_at_the_fermi_level_per_eV_per_atom": 0.19, "mean_states_per_eV_per_atom_in_ranges_from_the_fermi_level": {"−1.5 to 0 eV": 0.3, "−0.3 to 0 eV": 0.22, "0 to 0.3 eV": 0.19, "0 to 1.5 eV": 0.41}, "shares_at_the_fermi_level_percent": {"Ga 4p": 50, "Ga 4s": 23, "Y 4d": 19, "Au 5d": 3, "the rest": 5}, "states_at_the_fermi_level_per_eV_per_atom_of_its_element": {"Y 4d": 0.28, "Au 5d": 0.045, "Ga 4s": 0.057, "Ga 4p": 0.13}}, "ground_state": {"method": "r²SCAN", "program": "our DFT code", "energy_above_hull_meV_per_atom": 48, "magnetic_order": "none"}, "notes_on_the_results": {"notes": ["Within 1.5 eV of the Fermi level the density of states, per eV and atom and averaged over about 0.1 eV, is highest (0.81) at +1.40 eV. Within 1.5 eV of the Fermi level it is lowest (0.16) at −0.05 eV."]}, "run_times": {"this_property": ["Our DFT code, r²SCAN single point with density of states (8 atoms, 320 k-points, 2,025-point k-mesh for the density of states): 13 s on 16 vCPUs (AMD EPYC)."]}}